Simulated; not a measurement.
{"property": "adsorption energy", "adsorbate": "H", "adsorbate_name": "hydrogen atom", "adsorbate_formula": "H", "surface": "bare monoclinic HfO₂(001)", "series": ["Adsorption of single atoms on bare monoclinic HfO₂(001), changing the element", "Adsorption of H on bare HfO₂, changing its form and face", "Adsorption of H on monoclinic HfO₂(001), changing how the surface is ended"], "definition": "The energy of the slab with one adsorbate, less those of the relaxed clean slab and the free adsorbate, so that a negative one means binding. It has no zero-point, thermal or spin–orbit term.", "method": "Plane-wave PAW DFT, with a dipole correction and Gaussian smearing of 0.01 eV, extrapolated to none. r²SCAN+rVV10 relaxed the slabs at a cutoff of 570 eV with the Γ point. rev-vdW-DF2, RPBE-D3, HSE06-D3 and ωB97M-V are self-consistent single points on those structures, at 510 eV (570 for ωB97M-V). D3 is the dftd3 library's, with zero damping for RPBE and Becke–Johnson damping for HSE06. The free adsorbate is in a box, at Γ. The DFT code's cutoffs are the middle of a smooth edge, and its single points have its search for lower electronic states. Its runs with the adsorbate are spin-polarised, with the total moment held.", "slab": "The slab was cut from the bulk crystal, with 4 trilayers, of which the lowest is held. Its back is bare and relaxed. Its cell has 64 O and 32 Hf, and one adsorbate on one side, which is 0.95 per nm².", "search": "The learned potential PET-MAD with D3 proposed poses from 64 starts and 8 further moves. DFT took a few steps in 6 trials, and went on to relax 3. The search didn't look for reactions with the surface or for sites beneath it, which may lie lower. Starts were put in contact, so a barrier may lie between the gas and a structure here.", "known_errors": "Against 25 measured energies of small molecules on bare MgO, TiO₂ and ZnO, r²SCAN+rVV10 passed our check. It missed them by 0.12 eV on average (20% of their mean), always binding too strongly, and changes between like cases by 0.08 eV (23%). The other methods' errors in the energies were 9% in rev-vdW-DF2, 17% in RPBE-D3, 24% in HSE06-D3 and 19% in ωB97M-V. None of those adsorbates was a radical or a reactive fragment, so this case counts as unchecked. In 76 adsorptions of molecules on silicon and, less often, its oxide and nitride, mostly weak ones, the mean differences from our values corrected to CCSD(T) were 8% (0.05 eV) for r²SCAN+rVV10, 10% for rev-vdW-DF2, 12% for ωB97M-V, 15% for RPBE-D3 and 17% for HSE06-D3. In 70 random cases, two searches that were at least as thorough as this one differed by over 0.05 eV in five (by up to 1.2 eV, or about 50%), and in a sixth only one of them found a minimum with the molecule whole. So a lower structure is missed in a few per cent or more. In 25 cases, 1.3 to 2 times the area moved the energy by 0.02 eV on average (1%), and 0.19 at most. In 27 cases on nine crystalline faces, a slab half as thick again moved it by 0.01 eV on average (1%) and 0.08 at most, but on rutile TiO₂(110) the thickness moved it by up to 0.3 eV (12%).", "notes": ["The energies here count from a higher, metastable form."], "adsorption_energy_eV": {"r²SCAN+rVV10": -1.6, "rev-vdW-DF2": -1.57, "RPBE-D3": -1.42, "HSE06-D3": -1.6, "ωB97M-V": -1.41}, "agreement": "The 5 functionals agree on the sign. They span 0.19 eV, or 12% of r²SCAN+rVV10's value.", "the_same_from_half_of_H2_eV": {"r²SCAN+rVV10": 0.74, "rev-vdW-DF2": 0.86, "RPBE-D3": 0.87, "HSE06-D3": 0.66, "ωB97M-V": 0.94}, "in_r²SCAN+rVV10": {"geometry": {"about": "A bond here is a distance within 0.4 Å of the sum of two covalent radii, or 0.3 Å with H.", "binding": "It is bonded to 1 O of the surface.", "bonds_to_the_surface": {"adsorbate H to surface O (which had bonds to 2 Hf)": {"ang": [0.97], "bond_index_ICOBI": [0.77]}}, "height_of_its_lowest_H_over_the_outermost_O_ang": 0.57, "largest_move_in_the_slab_but_for_H_ang": {"Hf": 0.24}, "shortest_distance_to_its_periodic_images_ang": 10.18}, "parts_of_the_energy_eV": {"straining_the_slab": 1.37, "joining_the_two_in_those_shapes": -2.97}, "rVV10's_term_within_the_whole_eV": -0.06, "bader_charges_e": {"net_on_the_adsorbate's_atoms": 0.58, "at_its_closest_bonds_before_and_after": {"surface O (which had bonds to 2 Hf)": [-1.32, -1.33]}}, "shift_of_the_vacuum_level_on_adsorption_eV": -0.08, "moments_muB": {"free_adsorbate": 1.0, "clean_slab": 0.0, "slab_with_the_adsorbate": 1.0, "of_which_on_the_adsorbate_by_hirshfeld": 0.04, "largest_on_an_atom_of_the_slab": {"Hf": 0.39}}, "vibrations": {"about": "Harmonic and unscaled. The slab is fixed. Modes against the surface are rough, and those under 100 cm⁻¹ aren't listed.", "adsorbed_per_cm": [3541, 860, 406], "change_of_zero_point_energy_on_adsorption_eV": 0.3}, "structure": {"about": "In Å, from the slab's nearest atom, with z along the outward normal.", "cell_ang": [[10.179, 0.0, 0.0], [0.0, 10.368, 0.0], [0.0, 0.0, 27.0]], "adsorbate": ["H 0.61 0.45 0.61"], "nearest_atoms_of_the_slab": ["O 0.00 0.00 0.00", "Hf 1.51 -1.50 -0.98", "O 2.35 2.47 0.16", "Hf -1.57 1.30 -0.76", "O -0.23 2.52 -1.47", "Hf 3.58 1.13 -0.71", "O 0.54 -0.59 -2.76", "O 2.97 -0.36 -2.01", "Hf 1.25 3.77 -0.94", "O -0.17 -2.60 -1.40", "O 2.49 -2.83 0.17", "O -2.24 -0.32 -1.82"]}}, "orbital_levels_from_the_vacuum_eV": {"about": "A thin slab's edges differ from a thick crystal's, and may be those of either face. An empty level within 1.2 eV of the vacuum is left out.", "r²SCAN+rVV10": {"clean_slab_over_the_whole_zone": {"highest_filled": -7.39, "lowest_empty": -3.16}, "free_adsorbate": {"highest_filled": -7.98}, "with_the_adsorbate_on_the_mesh": {"highest_filled": -4.26, "lowest_empty": -3.07, "shares_of_those_on_the_adsorbate": [0.14, 0.0]}}, "HSE06": {"clean_slab_over_the_whole_zone": {"highest_filled": -8.09, "lowest_empty": -2.76}, "free_adsorbate": {"highest_filled": -8.71}, "with_the_adsorbate_on_the_mesh": {"highest_filled": -4.42, "lowest_empty": -2.69, "shares_of_those_on_the_adsorbate": [0.15, 0.01]}}}, "runs_below": "They are those on the slab with its adsorbate, and any that ran out of memory. The references' had like inputs, and are left out with their warnings. The first steps were stopped after six on purpose, which the DFT code can call a failure.", "run_times": ["search for poses with the learned potential PET-MAD-S 1.6.0 and D3 (97 atoms): 416 s on 16 vCPUs (Intel Xeon).", "r²SCAN+rVV10 first steps from several poses in the DFT code, 2 runs (97 atoms): 495 to 559 s each on 8 vCPUs (AMD EPYC).", "r²SCAN+rVV10 relaxation, 3 runs (97 atoms): 168 to 250 s each on 8 vCPUs (AMD EPYC).", "r²SCAN+rVV10 forces at displaced structures, for vibrations, in the DFT code (97 atoms): 323 s on 8 vCPUs (AMD EPYC).", "r²SCAN+rVV10 single point (97 atoms): 434 s on 8 vCPUs (AMD EPYC).", "rev-vdW-DF2 and RPBE single points (97 atoms): 177 s on 8 vCPUs (AMD EPYC).", "HSE06 single point (97 atoms): 23 s on one H200.", "ωB97M-V single point (97 atoms): 55 s on one H200."]}